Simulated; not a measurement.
{"formula": "Ba2BiGa11O20", "space_group": "Cm", "property": "band gap", "method": {"name": "HSE06, without phonons or spin–orbit coupling, but for the values that name the coupling", "program": "dft", "known_error": "In our tests on 56 compounds of Tl, Pb or Bi, HSE06 without spin–orbit coupling missed the measured gap by 0.5 eV on average, and was usually too wide."}, "notes": ["The change that spin–orbit coupling makes to the gap is from HSE06 made self-consistent with it.", "HSE06's band edges weren't searched for again with the coupling, so its gap with that may really be narrower.", "In our tests on 16 gaps under 4 eV, HSE06 with the coupling was 0.2 eV narrower than measured on average, and it can be 1 eV narrower in an ionic crystal.", "Coordinates of k are in the reciprocal axes of the conventional cell."], "caution": "The crystal's structure or ground state is in some doubt; see the notes after the results.", "structure": {"cell": {"a": 15.676, "b": 11.733, "c": 5.117, "beta": 107.85}, "sites": [["Ba", "2a", -0.0015, 0, 0.0011], ["Ba", "2a", 0.2834, 0, 0.2497], ["Bi", "2a", 0.5721, 0, 0.6079], ["Ga", "2a", 0.7787, 0, 0.2637], ["Ga", "4b", 0.1376, 0.1376, 0.5957], ["Ga", "4b", 0.1493, 0.287, 0.0948], ["Ga", "4b", 0.2831, 0.3648, 0.7538], ["Ga", "4b", 0.4202, 0.2889, 0.4097], ["Ga", "4b", 0.4309, 0.1378, 0.9078], ["O", "2a", 0.1896, 0, 0.7205], ["O", "2a", 0.3872, 0, 0.7642], ["O", "2a", 0.7068, 0, 0.8669], ["O", "2a", 0.8423, 0, 0.6499], ["O", "4b", 0.0211, 0.133, 0.5879], ["O", "4b", 0.0479, 0.3679, 0.8837], ["O", "4b", 0.138, 0.1471, 0.2362], ["O", "4b", 0.2039, 0.2492, 0.8313], ["O", "4b", 0.2044, 0.3822, 0.3748], ["O", "4b", 0.3492, 0.3821, 0.1419], ["O", "4b", 0.3672, 0.2525, 0.6812], ["O", "4b", 0.4325, 0.1481, 0.2639]], "relaxed_in": "r²SCAN", "starting_structure": "a calculated one from the Materials Project"}, "values": {"band_gap_eV": 4.94, "gap_type": "indirect, but nearly direct", "valence_top_at": "zone-boundary point k = (0.5, 0.5, 0)", "conduction_bottom_at": "Γ", "least_direct_gap_eV": 4.96, "least_direct_gap_at": "Γ", "band_gap_with_spin_orbit_eV": 4.61, "gap_type_with_spin_orbit": "direct, or nearly so", "least_direct_gap_with_spin_orbit_eV": 4.61}, "ground_state": {"method": "r²SCAN", "program": "dft", "energy_above_hull_meV_per_atom": 7, "band_gap_eV": 3.88, "band_gap_with_spin_orbit_eV": 3.62, "magnetic_order": "none"}, "notes_on_the_results": {"notes": ["The remaining notes are on the crystal's structure and ground state.", "The ground state's band edges weren't searched for again with spin–orbit coupling, so its gap with that may be too wide."]}, "run_times": {"this_property": ["HSE06 single point with band energies, 2 runs (34 atoms, 12 k-points, bands at 3 k-points): 38 to 43 s each on 16 vCPUs (AMD EPYC).", "HSE06+SOC single point with band energies (34 atoms, 12 k-points, bands at 3 k-points): 4.0 min on 32 vCPUs (AMD EPYC).", "Together these used 2.5 vCPU-hours."]}}